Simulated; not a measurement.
{"formula": "TlLa2NpO8", "space_group": "P2/m", "property": "Mössbauer parameters", "of": {"nucleus": "237Np"}, "method": {"name": "r²SCAN", "program": "dft", "known_error": "In our tests its isomer shifts missed 6 measured ones by 6 mm/s on average, of a range of 92."}, "notes": ["The parameters are for atoms at rest. They are calculated with harder PAW data than usual. Velocities are for the γ ray of 59.54 keV. The coupling is eQVzz, for the ground level's tabulated quadrupole moment Q of +3886 mb (Stone, IAEA, INDC(NDS)-0833, 2021).", "The isomer shift is against NpAl₂, from the density at the nucleus by a straight line that is fitted to the measured shifts of 6 sites. So few sites, of which only one is in a metal, make the known error itself unsure. The one of Np(VI) was missed by 16 mm/s when it was left out of the fit. We haven't compared this nucleus's calculated couplings with measured ones.", "Spin–orbit coupling is left out, which can move the gradients at and beside Tl and Np. In our tests it moved some heavy elements' by next to nothing, and Bi's in Bi₂Se₃ by over half.", "The remaining notes are on the crystal's structure and ground state.", "Where empty 5f levels set the gap, that in r²SCAN can be far narrower than a hybrid functional's, and we haven't tested it against measurement.", "With spin–orbit coupling a gap in r²SCAN is usually too narrow, so it needn't be nearer the real one than the gap without."], "values": {"sites": {"Np": {"isomer_shift_mm_per_s": -73, "quadrupole_coupling_mm_per_s": 121.89, "Vzz_1e21_V_per_m2": 62.3, "asymmetry": 0.02, "Vzz_axis": "at 62° to its shortest bond (to O)"}}}, "structure": {"cell": {"a": 4.123, "b": 7.91, "c": 5.481, "beta": 97}, "sites": [["Tl", "1a", 0, 0, 0], ["La", "2l", 0.5, 0.256, 0.5], ["Np", "1b", 0, 0.5, 0], ["O", "2m", 0.3874, 0, 0.255], ["O", "2n", 0.4269, 0.5, 0.221], ["O", "4o", 0.0555, 0.2987, 0.7696]], "relaxed_in": "r²SCAN", "starting_structure": "a calculated one from the Alexandria database"}, "ground_state": {"method": "r²SCAN", "program": "dft", "energy_above_hull_meV_per_atom": 61, "magnetic_order": "none"}, "run_times": {"this_property": ["r²SCAN single point with electric field gradients (12 atoms, 216 k-points, 800 eV cutoff): 93 s on 4 vCPUs (Intel Xeon)."]}}